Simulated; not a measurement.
{"formula": "AgMgAsO4", "space_group": "I-4", "property": "band gap", "method": {"name": "HSE06, without phonons or spin–orbit coupling, but for the values that name the coupling", "program": "dft", "known_error": "In our tests on 80 compounds of Cu or Ag, HSE06 missed the measured gap by 0.35 eV on average, and was usually too narrow."}, "notes": ["HSE06's band edges were sought on its k-mesh, at points where the ground state's bands lie at or near their edges, and where its own levels pointed to a narrower gap. So a place that symmetry doesn't fix is usually taken from those bands, and is only rough.", "Coordinates of k are in the reciprocal axes of the conventional cell."], "structure": {"cell": {"a": 5.25, "c": 7.857}, "sites": [["Ag", "2a", 0, 0, 0], ["Mg", "2b", 0, 0, 0.5], ["As", "2c", 0, 0.5, 0.25], ["O", "8g", 0.1494, 0.2806, 0.3713]], "relaxed_in": "r²SCAN", "starting_structure": "a calculated one from the Alexandria database"}, "values": {"band_gap_eV": 3.52, "gap_type": "indirect", "valence_top_at": "near k = (0.22, 0.06, 1)", "conduction_bottom_at": "Γ", "least_direct_gap_eV": 3.86, "least_direct_gap_at": "Γ", "band_gap_with_spin_orbit_eV": 3.45}, "ground_state": {"method": "r²SCAN", "program": "dft", "energy_above_hull_meV_per_atom": 55, "band_gap_eV": 2.19, "magnetic_order": "none"}, "notes_on_the_results": {"notes": ["The gap with spin–orbit coupling is HSE06's, less the 0.07 eV that the coupling takes from the gap in r²SCAN on this structure."]}, "run_times": {"this_property": ["HSE06 single point with band energies (7 atoms, 5×5×5 k-mesh, bands at 5 k-points): 23 s on 16 vCPUs (AMD EPYC).", "r²SCAN+SOC single point with band energies (7 atoms, 72 k-points, with a search for the band edges over many further k-points): 14 s on 16 vCPUs (AMD EPYC).", "Together these used 9.9 vCPU-minutes.", "Of these, the runs added for a study of the band edges with spin–orbit coupling (methods run: r²SCAN+SOC) used 3.7 vCPU-minutes.", "A calculation may also rest on runs that weren't added for it."]}}